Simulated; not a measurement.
{"formula": "AgZnPO4", "space_group": "P2_1", "property": "Bader charges", "method": {"name": "r²SCAN, with Bader's analysis of the density", "program": "our DFT code", "known_error": "In our tests on over 100 crystals, our DFT code's and VASP's mean charges of an element differed by 0.01 e in the median, and by about 0.3 e at most, in perchlorates, where our DFT code's match a calculation with all the electrons."}, "notes": ["A Bader charge is not an oxidation state: in a salt it's usually smaller, and in an alloy it also counts how the atoms share the space.", "Our own script averages the atoms' charges, and gives any maximum of the density on a bond between two like atoms of a non-metal or metalloid to those atoms.", "The remaining notes are on the crystal's structure and ground state.", "r²SCAN puts Cu's and Ag's filled d levels too high, so such a compound's gap is typically 0.8 to 1.5 eV too narrow, and can close."], "structure": {"cell": {"a": 5.009, "b": 8.322, "c": 8.889, "beta": 90.42}, "sites": [["Ag", "2a", 0.0392, 0, -0.0018], ["Ag", "2a", 0.459, 0.0055, 0.5073], ["Zn", "2a", 0.0555, 0.6927, 0.6689], ["Zn", "2a", 0.4785, 0.6879, 0.171], ["P", "2a", 0.0211, 0.3098, 0.6652], ["P", "2a", 0.4368, 0.2979, 0.1655], ["O", "2a", 0.1574, 0.7789, 0.474], ["O", "2a", 0.1641, 0.8195, 0.1967], ["O", "2a", 0.1734, 0.4703, 0.6519], ["O", "2a", 0.2301, 0.1745, 0.6821], ["O", "2a", 0.2565, 0.798, 0.8266], ["O", "2a", 0.3243, 0.2101, 0.3039], ["O", "2a", 0.3289, 0.4717, 0.163], ["O", "2a", 0.3403, 0.2139, 0.0199]], "relaxed_in": "r²SCAN", "starting_structure": "a calculated one from the Alexandria database"}, "values": {"mean_charges_e": {"Ag": 0.73, "Zn": 1.39, "P": 3.87, "O": -1.5}, "mean_basin_volumes_Å3": {"Ag": 20.2, "Zn": 10.5, "P": 2.8, "O": 14.8}}, "ground_state": {"method": "r²SCAN", "program": "our DFT code", "energy_above_hull_meV_per_atom": 9, "magnetic_order": "none"}, "notes_on_the_results": {"notes": ["The remaining notes are on the crystal's structure and ground state.", "The crystal lies 9 meV per atom above another structure of this formula, a measured one (COD 2228075) in space group P2_1/c."]}, "run_times": {"this_property": ["Our DFT code, r²SCAN single point with Bader charges (28 atoms, 108 k-points): 35 s on 16 vCPUs (AMD EPYC)."]}}